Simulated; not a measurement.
{"formula": "Ru2Ge3", "space_group": "P-4c2", "property": "relaxed structure and ground state", "method": {"name": "revPBE", "program": "dft", "in_general": "The crystal is relaxed with density functional theory in a plane-wave PAW code, using revPBE, a GGA functional, with spin. DFT starts from a learned potential's guess (PET-MAD or PET-OMat) where that lies near the starting structure, and from the starting structure too where the guess goes far. A few collinear magnetic orders are tried wherever a moment survives, and the relaxation keeps the starting symmetry unless such an order lowers it. All this is at 0 K, for perfectly ordered crystals, without zero-point energy, spin–orbit coupling, a Hubbard U or long-range dispersion forces."}, "values": {"volume_Å3_per_atom": 15.81, "density_g_per_cm3": 8.82, "formation_energy_eV_per_atom": -0.315, "band_gap_eV": 0.37, "least_direct_gap_eV": 0.37, "magnetic_order": "none"}, "structure": {"cell": {"a": 5.803, "c": 9.391}, "sites": [["Ru", "2a", 0, 0, 0.25], ["Ru", "2d", 0.5, 0.5, 0], ["Ru", "4i", 0, 0.5, 0.1235], ["Ge", "4e", 0.3265, 0.3265, 0.25], ["Ge", "8j", 0.1513, 0.2817, 0.9149]], "relaxed_in": "revPBE", "starting_structure": "a calculated one from the Materials Project", "before_relaxation": {"space_group": "P-4c2", "cell": {"a": 5.739, "c": 9.28}, "sites": [["Ru", "2a", 0, 0, 0.25], ["Ru", "2d", 0.5, 0.5, 0], ["Ru", "4i", 0, 0.5, 0.1235], ["Ge", "4e", 0.3267, 0.3267, 0.25], ["Ge", "8j", 0.1515, 0.2824, 0.9144]]}}, "notes_on_the_results": {"notes": ["Relaxed Ru₂Ge₃: space group P-4c2, 20 atoms in the primitive cell, 15.81 Å³ per atom, 8.82 g/cm³", "Neighbours: Ru1 has 6 Ge (4 at 2.42 and 2 at 2.68 Å) and 4 Ru at 3.14 Å. Ru2 has 8 Ge (4 at 2.52 and 4 at 2.75 Å) and 4 Ru at 3.12 Å. Ru3 has 8 Ge (6 at 2.45 to 2.63 and 2 at 3.14 Å) and 4 Ru (2 at 3.12 and 2 at 3.14 Å). Ge1 has 5 Ru (2 at 2.45, 1 at 2.68 and 2 at 2.75 Å) and 3 Ge (1 at 2.85 and 2 at 2.93 Å). Ge2 has 5 Ru (4 at 2.42 to 2.63 and 1 at 3.14 Å) and 4 Ge (1 at 2.93, 2 at 3.07 and 1 at 3.08 Å).", "Formation energy: −0.315 eV per atom, from hcp Ru (space group P6_3/mmc) and Ge (space group Fd-3m).", "Magnetism: no moments survive from a start with parallel spins.", "Band gap (revPBE): 0.37 eV, direct, at Γ."]}, "run_times": {"this_calculation": ["revPBE single point, 4 runs (20 atoms): from 7 s (36 k-points, light settings) to 24 s (36 k-points, spin-polarised) on 4 vCPUs (AMD EPYC), summing to 63 s.", "revPBE relaxation (20 atoms, 75 k-points, 5 steps): 24 s on 4 vCPUs (AMD EPYC).", "revPBE single point with band energies (20 atoms, 72 k-points, bands at 63 k-points): 22 s on 16 vCPUs (Intel Xeon).", "revPBE single point with band energies (20 atoms, 72 k-points, bands at 12 k-points): 17 s on 4 vCPUs (AMD EPYC).", "Together these used 13 vCPU-minutes."]}}